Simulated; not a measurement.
{"reaction": "Rh(MeCp)(cod) + H2 → RhH(cod) + MeCpH", "what": "Exchange of MeCp in (1,5-cyclooctadiene)(methylcyclopentadienyl)rhodium with H2, in the gas", "ligands": {"MeCp": "methylcyclopentadienyl", "cod": "1,5-cyclooctadiene"}, "about": "Each species is calculated as one uncharged molecule in vacuum, in its lowest form found, whatever its form in a real solid, liquid or vapour. Molecules are chosen to fill series, and some have never been made.", "series": ["Exchange of MeCp in M(MeCp)(cod) with H2, in the gas", "Exchange of X in Rh(cod)X with H2, in the gas"], "method": {"program": "The DFT code, in Gaussian basis sets, with all electrons and scalar relativity (X2C).", "structures": "Shapes, conformers and spins were searched with the learned potential OrbMol-v2. The lowest few of each spin were then relaxed in PBE0-D3(BJ), which also gave the harmonic vibrations. That used x2c-TZVPPall on C and H, and the energies' basis on other atoms.", "energies": "Single points on those structures, each with a search for lower electronic states, in x2c-TZVPPall (quadruple zeta from K on) with added diffuse functions, and with no counterpoise correction. Open shells are unrestricted, and so is a singlet where that lowers it. Each species has the spin that is lowest in ωB97M-V, which is the main method. ωB97M(2) is a double hybrid. Its second-order term can fail badly for a partly filled d shell, above all in the first row.", "CCSD(T)": "On restricted Hartree–Fock orbitals, in x2c-TZVPPall, plus MP2's change on going to x2c-QZVPPall with added diffuse functions. Hf to Hg instead have cc-pwCVTZ-PP and cc-pwCVQZ-PP, with core potentials. The valence is correlated, with any shells just under it, and the rest is frozen. It isn't extrapolated to a complete basis.", "thermal_terms": "An ideal gas at 1 bar, of rigid rotors with PBE0-D3(BJ)'s unscaled harmonic vibrations. The entropy of modes under about 100 cm⁻¹ is damped by Grimme's formula. Only one conformer counts, so entropies and free energies of floppy molecules are rough. All the methods share these terms, and the spin–orbit shift.", "charges_and_bond_orders": "Intrinsic charges and spin populations come from the DFT code's own form of intrinsic atomic orbitals, and bond orders are Wiberg–Mayer indices in similar orbitals.", "spin_orbit_coupling": "Its shift is that of self-consistent two-component PBE0, in a triple-zeta basis with spin–orbit core potentials on heavy atoms. A light degenerate radical has its first-order lowering instead, and a free F, Cl or Br atom has its hydride's shift plus that lowering (an atom's from the DFT code's built-in PBE atom)."}, "check_against_measurements": "This reaction counts as unchecked, as the check had too few cases like it. On 30 measured exchange enthalpies (nearly all the mean, per ligand, of replacing all of a centre's halides, methyls or hydrides with HF or water), ωB97M-V is off by a mean of 5 kJ/mol (11%), and passes the marks that were set beforehand.", "check_of_the_search": "Of 139 random reactions that were searched again, with 2.5 times the effort and other random starts, 0 of 263 species and 2 of 32 saddles came out over 4 kJ/mol lower. The largest fall in a barrier was 41 kJ/mol (13%). The reaction enthalpies moved by a mean of 0.1 kJ/mol (0.04%). That leaves out 1 whose repeat hadn't ended.", "doubts": ["Some of these results are doubtful; see the notes after them."], "products_less_reactants": {"enthalpy_at_298_K_kJ_per_mol": {"ωB97M-V": 207.2, "PBE0-D3(BJ)": 203.0, "r²SCAN-D4": 206.9, "ωB97M(2)": 243.0, "CCSD(T)": 226.5}, "agreement": "The 5 values agree on its sign. They span 40 kJ/mol, or 19% of ωB97M-V's.", "its_parts_kJ_per_mol": {"ωB97M-V electronic energy": 198.7, "spin–orbit shift": -0.1, "PBE0-D3(BJ) zero-point energy": 14.4, "heating to 298 K": -5.8}, "PBE0-D3(BJ)_entropy_at_298_K_J_per_mol_K": 78, "ωB97M-V_Gibbs_energy_at_1_bar_kJ_per_mol": {"298 K": 184, "500 K": 167, "700 K": 152}, "D3(BJ)_dispersion's_part_of_PBE0's_value_kJ_per_mol": 21.9}, "barrier": {"path": "One step, in the reactant's spin, in which one molecule of the co-reactant binds to the centre, and passes a hydrogen to the leaving ligand's donor atom. No other mechanism was searched, and one may be faster. Oxidative addition followed by reductive elimination, a common path on a centre with d electrons to spare, wasn't searched.", "search": "It's the lowest found in 24 tries with the learned potential OrbMol-v2, refined in PBE0-D3(BJ). It was followed downhill to both sides in PBE0-D3(BJ) too.", "check_against_measurements": "This kind of step is unchecked, as the check had no such case. A check on 9 measured activation energies (of β-hydride elimination from alkyls of B, Al and Ga, and of the decay of SiH4, Si2H6 and GeH4) missed its marks, as only 5 gave a saddle in PBE0. With ωB97M-V added for such saddles, 9 of the same cases give one, and ωB97M-V is off by a mean of 10 kJ/mol (6.3%), and most on Si2H6, whose saddle lies under its products. Its changes between like molecules are 83% off, and too few are clear for a verdict.", "notes": ["In enthalpy the saddle lies below the separate products, so parting those takes more than this barrier."], "from_the_separate_reactants_to_the_saddle_without_tunnelling": {"enthalpy_at_298_K_kJ_per_mol": {"ωB97M-V": 162.4, "PBE0-D3(BJ)": 140.3, "r²SCAN-D4": 132.8, "ωB97M(2)": 173.2, "CCSD(T)": 167.9}, "agreement": "The 5 values agree on its sign. They span 40 kJ/mol, or 25% of ωB97M-V's.", "its_parts_kJ_per_mol": {"ωB97M-V electronic energy": 162.6, "spin–orbit shift": 0.0, "PBE0-D3(BJ) zero-point energy": 5.9, "heating to 298 K": -6.1}, "PBE0-D3(BJ)_entropy_at_298_K_J_per_mol_K": -113, "ωB97M-V_Gibbs_energy_at_1_bar_kJ_per_mol": {"298 K": 196, "500 K": 221, "700 K": 246}, "D3(BJ)_dispersion's_part_of_PBE0's_value_kJ_per_mol": -2.3}, "saddle_in_PBE0-D3(BJ)": {"imaginary_wavenumber_cm⁻¹": 1098, "breaking": [{"bond": "H–H", "length_Å": 1.177, "order": 0.29}, {"bond": "Rh–C", "length_Å": 2.718, "order": 0.06}], "forming": [{"bond": "C–H", "length_Å": 1.437, "order": 0.42}, {"bond": "Rh–H", "length_Å": 1.633, "order": 0.46}], "moving_hydrogen's_intrinsic_charge_e": 0.13, "centre's_intrinsic_charge_e": 0.51, "atoms_Å": "Rh 0.000 0.000 0.000; C -0.137 1.379 -2.338; C 1.143 1.969 -2.585; C 1.394 3.430 -2.703; C 2.091 0.986 -2.379; C 1.458 -0.254 -2.121; C 0.066 -0.068 -2.180; H -1.086 1.823 -2.609; H 2.397 3.622 -3.087; H 1.319 3.926 -1.728; H 0.678 3.916 -3.369; H 3.160 1.150 -2.366; H 1.961 -1.207 -2.033; H -0.666 -0.815 -2.452; C -2.107 -0.022 2.128; C -2.358 -1.369 1.447; C -1.565 -1.520 0.171; C -0.328 -2.139 0.091; C 0.454 -2.686 1.253; C 0.474 -1.746 2.462; C 0.462 -0.288 2.055; C -0.703 0.482 1.930; H -2.353 -0.078 3.196; H -2.784 0.722 1.701; H -2.122 -2.193 2.121; H -3.422 -1.465 1.217; H -2.135 -1.428 -0.749; H -0.023 -2.518 -0.881; H 1.479 -2.842 0.911; H 0.075 -3.676 1.541; H 1.371 -1.945 3.051; H -0.369 -1.949 3.124; H 1.386 0.251 2.239; H -0.596 1.555 2.065; H 0.683 1.483 0.049; H 0.032 1.588 -0.926"}}, "rates": {"method": "Transition-state theory for this one path, with no tunnelling or recrossing, for a free precursor molecule in 100 Pa of the co-reactant. It's capped where the step or its reverse would outrun the collisions of hard spheres 5 Å across. Oxidative addition followed by reductive elimination, a common path on a centre with d electrons to spare, wasn't searched. It's the forward rate alone, in the high-pressure limit, so a small molecule at a reactor's pressure can be far slower, and a surface far faster. The rates aren't checked against measurements, and an error of 10 kJ/mol changes one 8-fold at 300 °C. The methods share their entropies, whose error can be tenfold too, and isn't in the spread.", "200 °C": {"log10_of_the_rate_per_s": {"ωB97M-V": -14.0, "PBE0-D3(BJ)": -11.6, "r²SCAN-D4": -12.0, "ωB97M(2)": -16.0, "CCSD(T)": -14.6}, "spread_across_methods_in_powers_of_ten": 4.4, "in_ωB97M-V": {"set_by": "the saddle", "ΔH_kJ_per_mol": 160, "log10_of_the_prefactor_of_exp(−ΔH/RT)_per_s": 3.7}}, "300 °C": {"log10_of_the_rate_per_s": {"ωB97M-V": -10.9, "PBE0-D3(BJ)": -8.9, "r²SCAN-D4": -8.2, "ωB97M(2)": -11.9, "CCSD(T)": -11.4}, "spread_across_methods_in_powers_of_ten": 3.7, "in_ωB97M-V": {"set_by": "the saddle", "ΔH_kJ_per_mol": 159, "log10_of_the_prefactor_of_exp(−ΔH/RT)_per_s": 3.6}}, "400 °C": {"log10_of_the_rate_per_s": {"ωB97M-V": -8.7, "PBE0-D3(BJ)": -7.0, "r²SCAN-D4": -6.4, "ωB97M(2)": -9.5, "CCSD(T)": -9.1}, "spread_across_methods_in_powers_of_ten": 3.1, "in_ωB97M-V": {"set_by": "the saddle", "ΔH_kJ_per_mol": 159, "log10_of_the_prefactor_of_exp(−ΔH/RT)_per_s": 3.6}}}, "species": [{"species": "Rh(MeCp)(cod)", "name": "(1,5-cyclooctadiene)(methylcyclopentadienyl)rhodium", "formula": "C14H19Rh", "spin": "singlet", "spins_tried": ["singlet", "triplet"], "starts_relaxed": {"by the learned potential": 54, "by DFT, until clearly higher": 6}, "in_PBE0-D3(BJ)": {"bonds_to_the_centre": [{"ligand": "MeCp", "count": 1, "binds": "by 5 of its 5 possible donor atoms", "distances_Å": {"Rh–C": [2.196, 2.256, 2.257, 2.264, 2.271]}, "sum_of_those_bonds'_orders": 1.06, "ligand's_intrinsic_charge_e": -0.38}, {"ligand": "cod", "count": 1, "binds": "by 4 of its 4 possible donor atoms", "distances_Å": {"Rh–C": [2.097, 2.097, 2.103, 2.112]}, "sum_of_those_bonds'_orders": 2.03, "ligand's_intrinsic_charge_e": -0.34}], "angles_degrees": {"MeCp–Rh–cod": [180]}, "centre's_charge_e": {"intrinsic": 0.72, "Bader": 0.48}, "dipole_moment_D": 0.42, "highest_filled_level_eV": -5.41, "orbital_gap_eV": 5.2, "zero_point_energy_kJ_per_mol": 774.8, "entropy_at_298_K_J_per_mol_K": 484, "strongest_harmonic_infrared_bands_[cm⁻¹,km/mol]": [[807, 51], [3003, 140], [3061, 106], [3095, 57], [3150, 68]], "atoms_Å": "Rh 0.000 0.000 0.000; C -0.415 1.226 -1.848; C 0.685 1.804 -1.170; C 0.776 3.200 -0.657; C 1.751 0.845 -1.174; C 1.307 -0.320 -1.821; C -0.057 -0.107 -2.192; H -1.362 1.705 -2.043; H 1.408 3.257 0.230; H -0.208 3.591 -0.399; H 1.211 3.861 -1.412; H 2.729 1.003 -0.744; H 1.877 -1.222 -1.978; H -0.683 -0.813 -2.718; C -1.836 0.710 2.275; C -2.338 -0.670 1.858; C -1.672 -1.139 0.578; C -0.515 -1.953 0.565; C 0.226 -2.409 1.796; C 0.511 -1.253 2.752; C 0.654 0.061 2.008; C -0.421 0.959 1.816; H -1.927 0.856 3.360; H -2.468 1.472 1.812; H -2.164 -1.404 2.648; H -3.420 -0.641 1.713; H -2.335 -1.232 -0.277; H -0.396 -2.611 -0.293; H 1.175 -2.838 1.466; H -0.316 -3.221 2.302; H 1.427 -1.454 3.312; H -0.280 -1.163 3.501; H 1.648 0.496 2.031; H -0.163 2.012 1.724"}}, {"species": "H2", "name": "hydrogen", "formula": "H2", "smiles": "[H][H]", "spin": "singlet"}, {"species": "RhH(cod)", "name": "(1,5-cyclooctadiene)hydridorhodium", "formula": "C8H13Rh", "spin": "singlet", "spins_tried": ["singlet", "triplet"], "starts_relaxed": {"by the learned potential": 46, "by DFT, until clearly higher": 3}, "in_PBE0-D3(BJ)": {"bonds_to_the_centre": [{"ligand": "H", "count": 1, "distances_Å": {"Rh–H": 1.595}, "bond_order": 0.71, "relaxed_force_constant_N_per_m": 213, "ligand's_intrinsic_charge_e": -0.27}, {"ligand": "cod", "count": 1, "binds": "by 4 of its 4 possible donor atoms", "distances_Å": {"Rh–C": [2.041, 2.046, 2.176, 2.211]}, "sum_of_those_bonds'_orders": 2.0, "ligand's_intrinsic_charge_e": -0.14}], "angles_degrees": {"H–Rh–cod": [134]}, "centre's_charge_e": {"intrinsic": 0.41, "Bader": 0.33}, "dipole_moment_D": 2.06, "highest_filled_level_eV": -5.74, "orbital_gap_eV": 4.31, "zero_point_energy_kJ_per_mol": 498.9, "entropy_at_298_K_J_per_mol_K": 381, "strongest_harmonic_infrared_bands_[cm⁻¹,km/mol]": [[1959, 346], [3011, 42], [3020, 39], [3070, 53], [3101, 34]], "atoms_Å": "Rh 0.000 0.000 0.000; H -0.154 -1.515 -0.474; C 1.824 0.113 2.304; C 1.391 1.584 2.217; C 0.240 1.797 1.267; C 0.396 2.139 -0.062; C 1.714 2.304 -0.773; C 2.707 1.165 -0.500; C 2.021 -0.168 -0.271; C 1.648 -0.645 1.017; H 2.864 0.045 2.652; H 1.221 -0.392 3.063; H 2.232 2.210 1.912; H 1.106 1.931 3.213; H -0.737 1.959 1.717; H -0.465 2.572 -0.571; H 1.506 2.340 -1.844; H 2.171 3.269 -0.520; H 3.337 1.403 0.361; H 3.385 1.079 -1.351; H 2.224 -0.923 -1.024; H 1.611 -1.724 1.145"}}, {"species": "MeCpH", "name": "1-methylcyclopentadiene", "formula": "C6H8", "smiles": "CC1=CC=CC1", "spin": "singlet"}], "notes_on_the_results": {"doubts": ["The reaction energy by ωB97M(2) lies 36 kJ/mol outside the range of ωB97M-V, PBE0-D3(BJ) and r²SCAN-D4. Either side may be wrong, as where one determinant describes a species badly."]}, "run_times": ["search over shapes, conformers and spins, with the learned potential OrbMol-v2, 4 runs (2 to 34 atoms): 10 to 253 s each on 4 vCPUs (AMD EPYC).", "PBE0-D3(BJ) relaxations and vibrations, in the DFT code (34 atoms): 925 s on 16 vCPUs (AMD EPYC).", "single points in four functionals, with PBE0's charges and bond orders, in the DFT code, 2 runs (34 to 36 atoms): 257 to 353 s each on 16 vCPUs (AMD EPYC).", "PBE0-D3(BJ) relaxations and vibrations, in the DFT code, 2 runs (2 to 14 atoms): 3 to 38 s each on 4 vCPUs (AMD EPYC).", "single points in four functionals, with PBE0's charges and bond orders, in the DFT code, 2 runs (2 to 14 atoms): 10 to 54 s each on 4 vCPUs (AMD EPYC).", "PBE0-D3(BJ) relaxations and vibrations, in the DFT code (22 atoms): 546 s on 8 vCPUs (AMD EPYC).", "single points in four functionals, with PBE0's charges and bond orders, in the DFT code (22 atoms): 552 s on 8 vCPUs (AMD EPYC).", "PBE0 single points without and with spin–orbit coupling, in the DFT code, 2 runs (34 to 36 atoms): 20 to 31 s each on 16 vCPUs (AMD EPYC).", "CCSD(T) in a triple-zeta basis, and MP2 in a quadruple-zeta one, in the DFT code, 2 runs (34 to 36 atoms): 123 to 154 s each on one H200.", "PBE0 single points without and with spin–orbit coupling, in the DFT code, 2 runs (2 to 14 atoms): 3 to 6 s each on 4 vCPUs (AMD EPYC).", "CCSD(T) in a triple-zeta basis, and MP2 in a quadruple-zeta one, in the DFT code (2 atoms): 3 s on 4 vCPUs (AMD EPYC).", "PBE0 single points without and with spin–orbit coupling, in the DFT code (22 atoms): 22 s on 8 vCPUs (AMD EPYC).", "CCSD(T) in a triple-zeta basis, and MP2 in a quadruple-zeta one, in the DFT code (22 atoms): 533 s on 32 vCPUs (AMD EPYC).", "CCSD(T) in a triple-zeta basis, and MP2 in a quadruple-zeta one, in the DFT code (14 atoms): 27 s on 16 vCPUs (AMD EPYC).", "search for the saddle point, with the learned potential OrbMol-v2 (36 atoms): 1,032 s on 4 vCPUs (AMD EPYC).", "PBE0-D3(BJ) saddle search and vibrations, in the DFT code (36 atoms): 622 s on 16 vCPUs (AMD EPYC)."]}